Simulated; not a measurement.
{"formula": "Cd(OH)2", "space_group": "Cm", "property": "electronic permittivity and Born charges", "method": {"name": "HSE06 perturbation theory, with the ions held, on the structure from r²SCAN", "program": "dft", "known_error": "In our tests of HSE06 on 19 crystals without moments, the electronic permittivity was typically 2% from the measured one, and at worst 35% too low, but no tested crystal was molecular or hydrogen-bonded."}, "notes": ["The indices and the reflectance, at normal incidence, hold well below the gap and above the vibrations, and the polarisability is by Clausius and Mossotti's relation. A single permittivity is a mean over directions, and the single index and the reflectance follow from the mean electronic permittivity. The principal indices are listed lowest first, and the birefringence is their spread.", "Tensors have x along a and y in the plane of a and b, and a Born tensor is that of the atom at its site's listed position, with a row for each direction of the field. An element's sites are numbered in the structure's order.", "The structure's stability wasn't tested in HSE06.", "The remaining notes are on the crystal's structure and ground state.", "The gap of an oxide of Zn, Cd, In or tetravalent Sn in r²SCAN is often half the real one."], "caution": "The crystal's structure or ground state is in some doubt; see the notes after the results.", "values": {"electronic_permittivity": 3.03, "refractive_index": 1.74, "principal_refractive_indices": [1.728, 1.747, 1.75], "birefringence": 0.023, "reflectance_below_the_gap": 0.073, "electronic_polarisability_Å3_per_formula_unit": 4.81, "electronic_permittivity_tensor": [[3.01, 0, -0.03], [0, 3.06, 0], [-0.03, 0, 3.03]], "born_charges_e": [{"site": "Cd", "mean": 2.36, "tensor": [[2.3, 0.04, -0.09], [0.12, 2.35, 0.08], [-0.09, 0.03, 2.42]]}, {"site": "O1", "mean": -1.55, "tensor": [[-1.28, 0, 0.37], [0, -1.7, 0], [0.35, 0, -1.67]]}, {"site": "O2", "mean": -1.5, "tensor": [[-1.56, 0, -0.4], [0, -1.79, 0], [-0.37, 0, -1.16]]}, {"site": "O3", "mean": -1.65, "tensor": [[-1.7, -0.07, -0.03], [-0.1, -1.67, -0.08], [-0.03, -0.07, -1.59]]}, {"site": "H1", "mean": 0.33, "tensor": [[0.24, 0, -0.04], [0, 0.4, 0], [-0.03, 0, 0.35]]}, {"site": "H2", "mean": 0.3, "tensor": [[0.36, 0, 0.04], [0, 0.31, 0], [0.03, 0, 0.24]]}, {"site": "H3", "mean": 0.51, "tensor": [[0.52, -0.36, 0.13], [-0.36, 0.71, -0.16], [0.13, -0.16, 0.29]]}]}, "measured": ["Measured on Cd(OH)2 (P-3m1): refractive index 1.802 (at 589 nm, in the basal plane).", "Measured on Cd(OH)2 (P-3m1): refractive index 1.802 (at 589 nm, middle principal value)."], "structure": {"cell": {"a": 6.721, "b": 10.226, "c": 3.428, "beta": 122.06}, "sites": [["Cd", "4b", 0, 0.1529, 0], ["O", "2a", 0.1119, 0, 0.6022], ["O", "2a", 0.688, 0, 0.6288], ["O", "4b", 0.3821, 0.2194, 0.3792], ["H", "2a", 0.2813, 0, 0.7776], ["H", "2a", 0.6747, 0, 0.3335], ["H", "4b", 0.4813, 0.141, 0.4766]], "relaxed_in": "r²SCAN", "starting_structure": "a calculated one from the Materials Project"}, "ground_state": {"method": "r²SCAN", "program": "dft", "energy_above_hull_meV_per_atom": 0, "magnetic_order": "none"}, "notes_on_the_results": {"notes": ["The remaining notes are on the crystal's structure and ground state.", "The crystal's relaxation moved far from the starting structure."]}, "run_times": {"this_property": ["HSE06 single point (10 atoms, 45 k-points): 6 s on 16 vCPUs (AMD EPYC).", "HSE06 DFPT permittivity and Born charges with their ground state (10 atoms, 45 k-points, further k-points of its own for the field's response): 43 s on 16 vCPUs (Intel Xeon).", "Together these used 13 vCPU-minutes."]}}